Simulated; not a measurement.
{"formula": "LiMn4O8", "space_group": "P2_12_12_1", "property": "lattice thermal conductivity", "of": {"temperature_K": 600}, "method": {"name": "the phonons' Boltzmann equation with three-phonon, four-phonon and isotope scattering but none by spins, and wave-like tunnelling between branches, on forces from r²SCAN+U", "program": "The DFT code, phono3py 4.13 and FourPhonon 1.3, with our own scripts for the force constants", "known_error": "In our test of r²SCAN near 300 K on 44 crystals that are bonded in three dimensions, it lay typically 13% above single crystals' measured values and 50% above polycrystals', and one in ten was off by a factor of 2. None of those was a metal or a magnet, or held hydrogen."}, "notes": ["The conductivity is a mean over directions, for the perfect lattice as it is at 0 K, whether or not that survives to this temperature.", "The force constants were fitted to the forces in 70 randomly displaced supercells, with Born charges found by perturbation theory with PBEsol+U, on the crystal as relaxed in that, with a U of 3.9 eV on Mn.", "The forces are those of the antiferromagnetic state that was calculated, at 0 K. Heat that the spins carry is left out, and so is their scattering of phonons. That scattering would lower the lattice's part, above all where the spins are disordered. In our test at 300 K, MnF₂, MnO and MnTe, and NiO and Fe₂O₃ with a U, came out at 0.7 to 1.4 times their measured conductivities, but Cr₂O₃ at 3.4 times.", "The strongest bonds set the cubic forces' share, which says little of a loosely held atom.", "The carriers' medians are weighted by the heat that each mode carries, and that of the free path needn't be the product of the other two. These medians follow whichever modes still carry the heat, so more scattering can raise them.", "Branches are counted from the lowest at each wavevector.", "The phonons' mesh has 125 wavevectors, and a listed mode's share of the heat is that of all its equivalent wavevectors together. The modes nearest Γ also stand for the longer waves that the mesh misses, so their shares, and those of the lowest frequencies, depend on the mesh.", "Tunnelling between branches is in the conductivity, and is left out of the shares of the heat and of the medians.", "An element's sites are numbered in the order in which the structure lists them.", "The heat capacity and the diffusivity too are the vibrations' alone.", "Wavevectors q are in the reciprocal axes of the conventional cell.", "The remaining notes are on the crystal's structure and ground state.", "In our tests on oxides, the gap in r²SCAN with a U missed measured ones by 0.5 eV on average, and was about as often too wide as too narrow.", "r²SCAN+U can choose the wrong magnetic order, or give one to a crystal that really has none.", "With a U, an order of the d orbitals can distort a crystal far more than it really does."], "values": {"conductivity_W_per_m_K": 6.2, "conductivity_by_axis_W_per_m_K": {"a": 6.2, "b": 6.2, "c": 6.3}, "isotopically_pure_conductivity_W_per_m_K": 6.3, "conductivity_in_100_nm_grains_W_per_m_K": 4.2, "conductivity_by_axis_within_one_100_nm_grain_W_per_m_K": {"a": 4.2, "b": 4.2, "c": 4.1}, "frequency_below_which_heat_is_carried_in_100_nm_grains_cm-1": {"50%": 78, "90%": 154}, "percent_of_heat_by_the_lowest_three_branches_in_100_nm_grains": 67, "lattice_thermal_diffusivity_mm2_per_s": 1.7, "isochoric_heat_capacity_MJ_per_m3_K": 3.58, "heat_carriers": {"median_free_path_nm": 45, "median_speed_km_per_s": 4.0, "median_lifetime_ps": 11, "percent_of_heat_capacity_that_carries_half_the_heat": 0.39}, "frequency_below_which_heat_is_carried_cm-1": {"50%": 72, "90%": 130}, "percent_of_heat_by_frequency_cm-1": {"0 to 40": 21, "40 to 60": 20, "60 to 80": 25, "80 to 100": 12, "100 to 120": 8, "120 to 140": 5, "140 to 160": 3, "160 to 180": 1, "over 180": 5}, "percent_of_heat_by_branch": {"1": 25, "2": 30, "3": 23, "4": 3, "5": 3, "6": 2, "7 to 156": 14}, "modes_that_carry_the_most_heat": [{"branch": 3, "at": "q = (0, 0, 1/5)", "equivalent_wavevectors": 2, "frequency_cm-1": 51, "speed_km_per_s": 6.3, "lifetime_ps": 20, "percent_of_heat": 3.1}, {"branch": 1, "at": "q = (0, 0, 1/5)", "equivalent_wavevectors": 2, "frequency_cm-1": 33, "speed_km_per_s": 4.2, "lifetime_ps": 43, "percent_of_heat": 3.1}, {"branch": 3, "at": "q = (1/5, 0, 1/5)", "equivalent_wavevectors": 4, "frequency_cm-1": 78, "speed_km_per_s": 6.2, "lifetime_ps": 11, "percent_of_heat": 3.0}, {"branch": 3, "at": "q = (0, 1/5, 1/5)", "equivalent_wavevectors": 4, "frequency_cm-1": 78, "speed_km_per_s": 6.2, "lifetime_ps": 11, "percent_of_heat": 2.9}, {"branch": 3, "at": "q = (1/5, 1/5, 1/5)", "equivalent_wavevectors": 8, "frequency_cm-1": 100, "speed_km_per_s": 6.2, "lifetime_ps": 6.1, "percent_of_heat": 2.9}, {"branch": 2, "at": "q = (0, 0, 1/5)", "equivalent_wavevectors": 2, "frequency_cm-1": 35, "speed_km_per_s": 4.2, "lifetime_ps": 42, "percent_of_heat": 2.9}, {"branch": 1, "at": "q = (1/5, 0, 0)", "equivalent_wavevectors": 2, "frequency_cm-1": 35, "speed_km_per_s": 4.2, "lifetime_ps": 39, "percent_of_heat": 2.8}, {"branch": 2, "at": "q = (1/5, 1/5, 0)", "equivalent_wavevectors": 4, "frequency_cm-1": 50, "speed_km_per_s": 4.2, "lifetime_ps": 22, "percent_of_heat": 2.8}], "heat_capacity_weighted_anharmonic_linewidth_percent_of_frequency": 2.2, "cubic_forces_at_classical_thermal_displacements_percent_of_harmonic": 20, "four_phonon_percent_of_heat_carrying_phonons_scattering": 4, "tunnelling_percent_of_conductivity": 12}, "structure": {"cell": {"a": 8.079, "b": 8.092, "c": 8.36}, "sites": [["Li", "4a", 0.0052, 0.0047, 0.4991], ["Mn", "4a", 0.1205, 0.8719, 0.8741], ["Mn", "4a", 0.1216, 0.1263, 0.1249], ["Mn", "4a", 0.1251, 0.3825, 0.3658], ["Mn", "4a", 0.127, 0.6243, 0.614], ["O", "4a", 0.1043, 0.8994, 0.1342], ["O", "4a", 0.1051, 0.111, 0.8994], ["O", "4a", 0.1155, 0.616, 0.3865], ["O", "4a", 0.1162, 0.3894, 0.5931], ["O", "4a", 0.1346, 0.631, 0.8466], ["O", "4a", 0.1359, 0.1473, 0.3553], ["O", "4a", 0.1371, 0.3676, 0.1348], ["O", "4a", 0.1456, 0.8572, 0.6197]], "relaxed_in": "r²SCAN+U (U = 1.7 eV on Mn)", "starting_structure": "a measured one from the Crystallography Open Database"}, "ground_state": {"method": "r²SCAN+U", "program": "dft", "energy_above_hull_meV_per_atom": 34, "magnetic_order": "antiferromagnetic"}, "notes_on_the_results": {"notes": ["The conductivity would be 4% higher without four-phonon scattering, and unchanged in the relaxation-time approximation.", "Our own correction for the longest sound waves, which phono3py's mesh samples poorly, gives 18% of the conductivity.", "The grains' walls are taken to scatter every phonon. The conductivity in grains includes 0.75 W/(m K) of tunnelling, which was calculated again with the walls' scattering added to the modes' widths. The values by axis within one grain include tunnelling.", "Tunnelling isn't calculated again for the mean values without four-phonon scattering and with one isotope of each element, but is held at 0.74 W/(m K).", "By the fitted force constants, the lowest optical mode at Γ is 108 cm⁻¹, with 71% of its kinetic energy on Mn (34% on Mn1 and 15% on Mn4) and 29% on O; and the lowest mode of the waves that double the cell, at q = (0, 0, 1/2), is 79 cm⁻¹, with 63% of its kinetic energy on Mn (18% on Mn1 and 16% on Mn2) and 35% on O. A mode can be low because its atoms are heavy, so these shares needn't show which atom is held most loosely.", "A separate calculation of its harmonic spectrum, by frozen waves, found no imaginary mode at its own wavevectors.", "The remaining notes are on the crystal's structure and ground state.", "The crystal's relaxation began in space group P2_13 with 52 atoms in the primitive cell, and didn't keep that symmetry."]}, "run_times": {"this_property": ["Drawing of randomly displaced supercells: 7 s on 4 vCPUs (AMD EPYC).", "r²SCAN+U single point, 74 runs (spin-polarised): from 1.8 min (156 atoms, 4 k-points) to 20 min (260 atoms, 2×2×2 k-mesh) on 16 vCPUs, summing to 6.4 h.", "PBEsol+U single point, 3 runs (52 atoms, spin-polarised): from 31 s (3×3×3 k-mesh) to 1.8 min (96 k-points) on 16 vCPUs (Intel Xeon), summing to 3.0 min.", "PBEsol+U search for the lowest filling of the orbitals (52 atoms, 4 k-points, spin-polarised, light settings): 4.0 min on 4 vCPUs (Intel Xeon).", "PBEsol+U relaxation (52 atoms, 3×3×3 k-mesh, spin-polarised, 8 steps): 82 s on 16 vCPUs (Intel Xeon).", "PBEsol+U single point with band energies, 3 runs (52 atoms, 96 k-points, spin-polarised): from 1.8 min (bands at 15 k-points) to 2.9 min (bands at 53 k-points) on 16 vCPUs (Intel Xeon), summing to 6.5 min.", "PBEsol+U DFPT permittivity and Born charges with their ground state (52 atoms, 54 k-points, further k-points of its own for the field's response, spin-polarised): 21 min on 16 vCPUs (Intel Xeon).", "phono3py and FourPhonon, phonon Boltzmann transport with three-phonon scattering and randomly sampled four-phonon processes, after a fit of force constants to given forces (52 atoms, 125 three-phonon q-points): 28 min on 16 vCPUs (AMD EPYC).", "Together these used 119 vCPU-hours."]}}